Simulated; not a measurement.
{"formula": "NaSnVO5", "space_group": "C2/c", "property": "spin–orbit splittings at the band edges", "method": {"name": "r²SCAN with spin–orbit coupling", "program": "dft", "known_error": "In our tests on 11 semiconductors with no atom heavier than tellurium, r²SCAN's split-off energies were typically 5% under the measured ones (in Carrier and Wei, arXiv:cond-mat/0403409), while its gaps are usually too narrow, and its spin splittings have had only one test against measurement (Sakano et al., arXiv:1205.3005)."}, "notes": ["The bands, and so the gap, were made self-consistent with spin–orbit coupling, with no atom moved.", "The crystal has an inversion, which with time reversal keeps every level twofold, so no band's spins are split.", "Coordinates of k are in the reciprocal axes of the conventional cell.", "The remaining notes are on the crystal's structure and ground state.", "In a chromate or an alkali metal's vanadate, the gap in r²SCAN can be too wide, as four were by 15 to 23% in our tests."], "values": {"r²SCAN_gap_without_the_coupling_eV": 2.63, "r²SCAN_gap_with_the_coupling_eV": 2.63, "valence_top_at": "zone-boundary point k = (0, 1, 0)", "conduction_bottom_at": "zone-boundary point k = (0, 1, 0)", "valence_spin_splitting_meV": 0, "valence_spin_splitting_coefficient_α_eV_Å": 0, "conduction_spin_splitting_meV": 0, "conduction_spin_splitting_coefficient_α_eV_Å": 0}, "structure": {"cell": {"a": 6.953, "b": 9.09, "c": 7.266, "beta": 113.26}, "sites": [["Na", "4e", 0, 0.3285, 0.25], ["Sn", "4a", 0, 0, 0], ["V", "4e", 0, 0.677, 0.25], ["O", "4e", 0, 0.0811, 0.25], ["O", "8f", 0.103, 0.2108, 0.6227], ["O", "8f", 0.1857, 0.4361, 0.9133]], "relaxed_in": "r²SCAN", "starting_structure": "a calculated one from the Alexandria database"}, "ground_state": {"method": "r²SCAN", "program": "dft", "energy_above_hull_meV_per_atom": 21, "magnetic_order": "none"}, "notes_on_the_results": {"notes": ["Without the coupling, neither edge is a threefold level that lies clear of the other bands, so no split-off energy is given."]}, "run_times": {"this_property": ["r²SCAN+SOC single point with band energies (16 atoms, 45 k-points, with a search for the band edges over many further k-points): 22 s on 16 vCPUs (Intel Xeon)."]}}